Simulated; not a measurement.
{"material": "amorphous Fe₃₉Co₃₁B₂₀Al₁₀", "nominal_atomic_percent": {"Al": 10.0, "B": 20.0, "Co": 31.0, "Fe": 39.0}, "how_its_cells_were_made": "The learned potential PET-OMat-S 1.0 cooled 4 melts of about 100 atoms (starting temperature 2600 to 3000 K) at 72 to 81 K/ps, with its pressure corrected to DFT's, to 45% of their starting temperature, and then to 300 K in a few ps. VASP, in r²SCAN at one k-point, with collinear spin from a ferromagnetic start, then relaxed each glass's atoms and volume at 0 K. So fast a quench leaves more disorder than a real glass has, and the composition may really crystallise or unmix.", "cell": "Number 3 of 4. One cell's values scatter about the glass's.", "atoms_in_the_cell": {"Al": 10, "B": 20, "Co": 30, "Fe": 38}, "structure": {"method": "A learned potential's quench, relaxed in r²SCAN by VASP.", "cubic_cell_side_angstrom": 10.064, "positions_angstrom": {"Al": [[0.49, 8.25, 8.09], [3.33, 5.33, 5.12], [8.09, 6.87, 0.48], [1.26, 2.72, 0.28], [9.81, 2.91, 2.48], [3.82, 3.78, 7.23], [0.93, 6.16, 4.33], [4.95, 1.55, 8.35], [6.17, 2.4, 6.02], [2.32, 6.39, 7.31]], "B": [[8.01, 2.71, 7.5], [9.35, 7.61, 4.79], [9.97, 4.98, 2.86], [7.0, 9.35, 5.93], [6.05, 1.82, 3.6], [6.3, 5.03, 3.41], [2.93, 0.5, 8.36], [4.54, 9.7, 1.44], [7.41, 8.8, 7.61], [2.66, 2.08, 3.65], [8.63, 3.25, 0.54], [0.94, 1.82, 4.2], [1.52, 7.38, 2.11], [0.41, 9.85, 1.63], [5.72, 8.37, 5.26], [7.47, 0.35, 0.68], [0.35, 0.17, 5.0], [6.78, 3.46, 0.7], [3.64, 5.22, 0.66], [6.56, 5.71, 7.47]], "Co": [[8.4, 6.98, 8.19], [9.43, 1.22, 0.68], [9.06, 9.11, 6.23], [4.8, 6.68, 6.76], [3.65, 8.35, 5.51], [7.4, 0.78, 7.22], [5.65, 3.38, 2.37], [7.64, 0.9, 4.69], [2.88, 8.65, 7.72], [9.87, 4.92, 0.73], [5.96, 4.77, 5.57], [3.63, 0.89, 6.44], [8.3, 4.59, 6.69], [0.56, 8.67, 3.37], [2.29, 4.59, 9.22], [2.17, 2.63, 5.61], [1.94, 2.27, 8.07], [3.33, 1.17, 0.27], [9.5, 0.75, 3.31], [4.13, 7.3, 1.28], [6.22, 7.38, 8.8], [6.15, 8.52, 0.86], [1.59, 1.34, 2.15], [2.84, 7.29, 3.55], [7.17, 7.21, 6.21], [0.22, 5.77, 8.73], [4.19, 1.12, 2.77], [9.8, 6.45, 6.36], [6.16, 3.77, 7.88], [6.36, 9.88, 9.1]], "Fe": [[6.76, 7.02, 2.56], [5.34, 6.65, 4.35], [4.8, 3.58, 9.82], [0.3, 7.96, 0.62], [5.6, 1.45, 0.78], [7.48, 2.03, 9.38], [9.84, 3.97, 4.84], [7.93, 4.67, 2.06], [7.65, 4.79, 9.31], [4.1, 9.08, 9.57], [1.83, 3.93, 3.52], [1.85, 5.48, 1.7], [9.34, 6.86, 2.58], [4.44, 5.86, 8.89], [8.54, 9.17, 9.38], [4.68, 8.68, 3.28], [3.33, 3.23, 1.69], [7.61, 1.96, 2.05], [1.04, 4.32, 6.91], [9.44, 1.98, 6.02], [2.53, 9.17, 1.73], [1.35, 0.28, 6.82], [1.27, 8.25, 5.6], [2.34, 7.08, 9.81], [7.69, 8.55, 4.09], [9.62, 1.04, 8.27], [6.49, 10.04, 2.61], [4.35, 3.03, 4.43], [9.65, 3.41, 8.66], [5.86, 5.48, 0.9], [2.51, 0.04, 4.33], [8.52, 9.05, 1.8], [1.36, 10.01, 9.7], [5.24, 9.12, 7.22], [4.18, 5.27, 2.79], [5.29, 0.32, 4.91], [7.57, 3.35, 4.14], [8.11, 5.84, 4.4]]}}, "density": {"method": "The volume that VASP's r²SCAN gave after the learned potential's quench.", "known_error": "Against 31 measured amorphous metals it was 3% high on average, and its root-mean-square error in a change was 9%.", "g_per_cm3": 7.13}}